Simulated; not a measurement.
{"formula": "In2GeSe", "space_group": "I-42d", "property": "band gap under pressure", "method": {"name": "r²SCAN+rVV10, from cells of slightly less and more volume with the shape and atoms relaxed, at 0 K", "program": "dft", "known_error": "In our tests of r²SCAN on nine mostly stiff crystals without moments, the gap's dE/d ln V was on average 1.0 eV from the measured one and its dE/dP 7 meV per GPa, though a soft crystal's error per GPa can be many times that."}, "caution": "The crystal's structure or ground state is in some doubt; see the notes after the results.", "values": {"gap_slope_with_pressure_meV_per_GPa": 89.8, "gap_slope_with_log_volume_eV": -4.55, "least_direct_gap_slope_with_log_volume_eV": -4.55, "hydrostatic_bulk_modulus_GPa": 50.7}, "structure": {"cell": {"a": 6.122, "c": 12.458}, "sites": [["In", "8d", 0.2283, 0.25, 0.125], ["Ge", "4a", 0, 0, 0], ["Se", "4b", 0, 0, 0.5]], "relaxed_in": "r²SCAN+rVV10", "starting_structure": "a calculated one from the Alexandria database"}, "ground_state": {"method": "r²SCAN+rVV10", "program": "dft", "energy_above_hull_meV_per_atom": 15, "band_gap_eV": 0.22, "magnetic_order": "none"}, "notes_on_the_results": {"notes": ["With 1% less and more volume (steps of 0.01 in ln V), and the shape and atoms relaxed, the pressure changes by +0.52 and −0.49 GPa, which is a bulk modulus of 50.7 GPa. Each 1% of volume changes a by 0.35% and c by 0.30%.", "The r²SCAN+rVV10 gap changes by +45 meV when squeezed and by −46 meV when stretched, so dE/d ln V is −4.55 eV and dE/dP is 89.8 meV per GPa.", "The gap stays direct, so the least direct gap has nearly the same slope.", "The remaining notes are on the crystal's structure and ground state.", "In r²SCAN+rVV10, a gap as narrow as this crystal's is often half the real one, or less."]}, "run_times": {"this_property": ["r²SCAN+rVV10 relaxation in a fixed cell, 5 runs (8 atoms, 200 k-points): from 7 s (1 step) to 14 s (3 steps) on 16 vCPUs (AMD EPYC), summing to 52 s.", "r²SCAN+rVV10 single point with band energies, 2 runs (8 atoms, 5×5×5 k-mesh, bands at 70 k-points): 9 to 15 s each on 16 vCPUs.", "r²SCAN+rVV10 single point with band energies (8 atoms, 5×5×5 k-mesh, bands at 61 k-points): 21 s on 4 vCPUs (AMD EPYC).", "Together these used 22 vCPU-minutes."]}}